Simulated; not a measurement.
{"formula": "Na4CuAgAs2", "space_group": "C2/m", "property": "band gap under pressure", "method": {"name": "r²SCAN, from cells of slightly less and more volume with the shape and atoms relaxed, at 0 K", "program": "dft", "known_error": "In our tests of r²SCAN on nine mostly stiff crystals without moments, the gap's dE/d ln V was on average 1.0 eV from the measured one and its dE/dP 7 meV per GPa, though a soft crystal's error per GPa can be many times that."}, "caution": "Some of these results are doubtful; see the notes after them.", "values": {"gap_slope_with_pressure_meV_per_GPa": -13.8, "gap_slope_with_log_volume_eV": 0.45, "least_direct_gap_slope_with_log_volume_eV": -0.05, "hydrostatic_bulk_modulus_GPa": 32.9}, "structure": {"cell": {"a": 7.283, "b": 8.793, "c": 5.416, "beta": 92.4}, "sites": [["Na", "8j", 0.1441, 0.3243, 0.2491], ["Cu", "2a", 0, 0, 0], ["Ag", "2c", 0, 0, 0.5], ["As", "4i", 0.2765, 0, 0.233]], "relaxed_in": "r²SCAN", "starting_structure": "a calculated one from the Open Quantum Materials Database"}, "ground_state": {"method": "r²SCAN", "program": "dft", "energy_above_hull_meV_per_atom": 0, "band_gap_eV": 1.0, "magnetic_order": "none"}, "notes_on_the_results": {"notes": ["With 2% less and more volume (steps of 0.02 in ln V), and the shape and atoms relaxed, the pressure changes by +0.69 and −0.63 GPa, which is a bulk modulus of 32.9 GPa. Each 1% of volume changes a by 0.27%, b by 0.41% and c by 0.32%, and the angles too.", "The r²SCAN gap changes by −10 meV when squeezed and by +8 meV when stretched, so dE/d ln V is 0.45 eV and dE/dP is −13.8 meV per GPa.", "The least direct gap changes by +1 meV when squeezed and by −1 meV when stretched, so its dE/d ln V is −0.05 eV and its dE/dP is 1.4 meV per GPa.", "A slope of under 1 eV in the volume is within the method's error, so even its sign is unsure.", "The remaining notes are on the crystal's structure and ground state.", "At its size, the gap in r²SCAN is typically 20 to 40% too narrow, by our tests, and can be under half the real one."]}, "run_times": {"this_property": ["r²SCAN relaxation in a fixed cell, 7 runs (8 atoms, 240 k-points): from 9 s to 17 s (both of those: 3 steps) on 16 vCPUs (Intel Xeon), summing to 84 s.", "r²SCAN single point with band energies, 3 runs (8 atoms): from 16 s (60 k-points, bands at 48 k-points) to 22 s (144 k-points, bands at 67 k-points) on 4 vCPUs (Intel Xeon), summing to 60 s.", "Together these used 26 vCPU-minutes."]}}